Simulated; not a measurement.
{"formula": "CdV2O6", "space_group": "C2/m", "property": "point defect", "of": {"defect": "Li on Cd's site"}, "method": {"name": "r²SCAN supercell at one k-point, searched from several starting structures in PBEsol, relaxed in VASP, given its energies by single points in our DFT code, corrected for its size, and set against HSE06's band edges", "program": "VASP 6.6.1 for the supercells' structures, with our DFT code for their energies, our DFT code for the band edges and the permittivity, and pydefect 0.10.1 for the correction", "known_error": "Twenty-four acceptors' levels were 0.26 eV from measured ones on average, and mostly too deep; formation energies were 0.5 eV off for Schottky and Frenkel pairs, nearly all in halides, and a like calculation of neutral oxygen vacancies was 0.8 eV off. All those tests but the oxygen vacancies' had VASP's energies for the supercells, and not our DFT code's. The cells weren't relaxed again in our DFT code, which would usually change the energies only slightly."}, "notes": ["Charges from +3 to −1 were calculated, in a supercell of 72 atoms whose images lie 9.9 Å apart. There, at one mean-value k-point, away from Γ, VASP relaxed 16 defect structures with PBEsol, and then, with r²SCAN, the best at each charge that the defect held. A relaxation stops, often at its first step in the second functional, once it is predicted to gain under 4 meV more in the first or 8 meV in the second, and that gain is counted. One that runs out of steps may have up to 50 meV left. The size correction (after Kumagai and Oba) uses a static permittivity of 9 to 27 by axis.", "This Li has no valence electron left to give once the defect's charge is −1, so at +1 the further holes are on the host's atoms. Only the nearest neighbours are listed, so longer bonds may be left out. In such a compound of V, HSE06's gap may be too wide as well as too narrow, and the levels' depths err with it. The edges' error also passes into the formation energies of charged states, and of those with a shallow or localised carrier.", "The remaining notes are on the crystal's structure and ground state.", "In our tests on thirteen oxides of pentavalent V, the gap in r²SCAN was from 13% narrower than the measured one to 30% wider, and more often wider."], "caution": "Some of these results are doubtful; see the notes after them.", "values": {"host_band_gap_eV": 3.69, "stable_charges": [1, -1], "further_charges_may_be_stable": true, "transition_levels": [{"charges": "+1/-1", "above_valence_band_eV": 0.92, "below_conduction_band_eV": 2.77}], "formation_energy_with_fermi_level_at_valence_band_top_eV": {"+1": null, "-1": 2.63}, "formation_energy_with_fermi_level_in_mid_gap_eV": 0.78, "growth_for_these_energies": {"favours_the_defect": "most", "chemical_potentials_from_elements_at_0_K_eV": {"Li": -3.41, "Cd": -2.22}, "in_equilibrium_with": ["O₂ gas at 1000 K and 1 bar", "solid LiVO₃ from the Materials Project", "solid Li₅V₁₂O₃₂ from the Materials Project"]}}, "structure": {"cell": {"a": 9.403, "b": 3.538, "c": 6.979, "beta": 112.48}, "sites": [["Cd", "2a", 0, 0, 0], ["V", "4i", 0.1863, 0, 0.6398], ["O", "4i", 0.0298, 0, 0.6976], ["O", "4i", 0.3051, 0, 0.4361], ["O", "4i", 0.3338, 0, 0.8706]], "relaxed_in": "r²SCAN", "starting_structure": "a measured one from the Crystallography Open Database"}, "ground_state": {"method": "r²SCAN", "program": "our DFT code", "energy_above_hull_meV_per_atom": 0, "magnetic_order": "none"}, "notes_on_the_results": {"notes": ["Aligned by the mean electrostatic potential, HSE06's valence-band top lies 0.65 eV below r²SCAN's, and its conduction-band bottom 0.52 eV above r²SCAN's, whose gap is 2.52 eV with the supercell's settings. Unless it is said below, a deep level stays put while those edges move, so its depth changes by that edge's shift.", "The formation energies and levels are from single points in our DFT code with r²SCAN, at the same k-point, on the structures that VASP relaxed: the perfect cell's and the defect's at charges of +3, +2, +1, 0 and −1, and also as the trapped hole distorts it. The elements' energies are our DFT code's too, as the chemical potentials are. The structures, the spins, the orbitals that decide which states count and the relaxation that follows a capture are VASP's. So are r²SCAN's own gap and band edges above.", "The level (+1/−1) takes more than one electron at once (negative U), and there the charge 0 lies 0.42 eV higher with its hole self-trapped (and its self-interaction taken out).", "At a charge of −1, it has 6 O at 2.17 to 2.32 Å, where Cd had 6 O at 2.23 to 2.30 Å. At a charge of +1, it has 5 O at 1.98 to 2.41 Å, where Cd had 6 O at 2.23 to 2.30 Å (of which 1 O is now 2.52 Å away), and lies 0.3 Å off the site, and one O atom has moved 1.1 Å off its site, and two O have formed a bond of 1.44 Å.", "The following capture's numbers are only for information, and aren't settled, since one of its two states is never stable. At a charge of 0 the defect can capture an electron from the conduction-band bottom, which frees 3.19 eV. The atoms then move, by 2.8 amu^½ Å in mass-weighted distance, and give 1.05 eV to phonons, so the emission peaks at 2.13 eV. Of that relaxation, 0.26 eV is the correction for the cell's size, mostly for the ions' polarisation beyond it. The motion and its forces are only those within the cell. By the forces that set off that motion, the phonons' mean energy is 56 meV, and so the Huang–Rhys factor is 19. That makes the band 0.57 eV wide at half its height in the cold, and 0.64 eV at 300 K. The two states' parabolas cross 1.1 eV up, which is the classical barrier to capture without light. Any error in HSE06's gap passes into these energies. This capture is at the level (0/−1), 0.50 eV above the valence-band top and 3.19 eV below the conduction-band bottom. That isn't among the levels above, since the state at a charge of 0 misses being stable by 0.42 eV where it comes nearest. In that state the hole traps itself. It is shared by two O, which close from 2.65 to 2.40 Å and hold 62% and 25% of its orbital.", "A state at a charge of +2 isn't counted, since this method can't put a further, loosely held hole on the same footing as the trapped first one.", "With the Fermi level at the valence-band top, the formation energy is 2.13 eV at a charge of 0. By these runs that charge is never stable.", "O₂ is taken as no richer than at 1000 K and 1 bar, and all else is at 0 K. With the Fermi level less than 1.06 eV below the conduction-band bottom its energy is below zero, so it would form until it had pushed the Fermi level back.", "Another form of this crystal is 1 meV per atom lower, so this one may be unstable to a distortion that this supercell can't hold.", "With two or more holes, this defect may have a lower structure than the search found, since two O atoms can then bond, and not every pair was tried. So the values that this is likeliest to change aren't given, and the others are for the structures that were found."]}, "run_times": {"this_property": ["Our DFT code, r²SCAN single point (9 atoms, 100 k-points): 6 s on 4 vCPUs (Intel Xeon 6975P-C).", "Our DFT code, HSE06 single point with band energies (9 atoms, 100 k-points, bands at 6 k-points): 36 s on 16 vCPUs (AMD EPYC).", "Our DFT code, r²SCAN single point with band energies (9 atoms, 225 k-points, bands at 4 k-points): 15 s on 4 vCPUs (Intel Xeon Platinum 8259CL).", "Our DFT code, r²SCAN DFPT Γ-point phonons, permittivity and Born charges with their ground state (9 atoms, 144 k-points, further k-points of its own for the field's response): 14 s on 16 vCPUs (AMD EPYC).", "pydefect, finite-size charge corrections, 25 runs: 2 to 4 s each on 4 vCPUs (AMD EPYC), summing to 60 s.", "Our DFT code, r²SCAN single point, 7 runs (72 atoms, 1 k-point): from 33 s (charged cell) to 1.8 min (spin-polarised) on 4 vCPUs (Intel Xeon), summing to 7.0 min.", "Our DFT code, r²SCAN single point with band energies (9 atoms, 225 k-points, bands at 18 k-points): 13 s on 4 vCPUs (Intel Xeon).", "Its runs, timed or not, include those on the perfect crystal, and any on an element, but not those behind its hull of competing phases."]}}